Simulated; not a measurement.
{"formula": "LaPt3Sn", "space_group": "I4mm", "property": "Mössbauer parameters", "of": {"nucleus": "119Sn"}, "method": {"name": "r²SCAN", "program": "dft", "known_error": "In our tests its isomer shifts missed 27 measured ones by 0.12 mm/s on average, and its splittings were typically a quarter off, and too large for tin(II)."}, "notes": ["The parameters are for atoms at rest. Velocities are for the γ ray of 23.87 keV. The splitting has the sign of eQVzz, for the excited level's tabulated quadrupole moment Q of −132 mb (Stone, IAEA, INDC(NDS)-0833, 2021).", "The isomer shift is against CaSnO₃ or SnO₂, from the density at the nucleus by a straight line that is fitted to the measured shifts of 27 sites. How well it ranks similar crystals hasn't been tested.", "Spin–orbit coupling is left out, which can move the gradients at and beside Pt and Sn. In our tests it moved some heavy elements' by next to nothing, and Bi's in Bi₂Se₃ by over half."], "values": {"sites": {"Sn": {"isomer_shift_mm_per_s": 1.61, "quadrupole_splitting_mm_per_s": 0.99, "Vzz_1e21_V_per_m2": -11.9, "asymmetry": 0, "Vzz_axis": "along c (towards a neighbouring Pt)"}}}, "structure": {"cell": {"a": 4.201, "c": 11.923}, "sites": [["La", "2a", 0, 0, 0], ["Pt", "2a", 0, 0, 0.4338], ["Pt", "4b", 0, 0.5, 0.284], ["Sn", "2a", 0, 0, 0.6503]], "relaxed_in": "r²SCAN", "starting_structure": "a guess, made by putting other elements into a known structure and scaling its cell"}, "ground_state": {"method": "r²SCAN", "program": "dft", "energy_above_hull_meV_per_atom": 85, "magnetic_order": "none"}, "notes_on_the_results": {"notes": ["By Löwdin's projections, Sn's valence shell holds 1.39 s and 2.78 p electrons, of which the p orbital along the axis of Vzz holds 0.98 electrons, and the two across it 0.90 each on average. These counts move charge from anions to cations, so they compare only between sites with like neighbours, and to about 0.03 electron. In our tests an imbalance of under 0.2 electron followed the gradient poorly. In a few test crystals an s electron was worth about +3.6 mm/s of shift, and a p electron −0.4.", "The remaining notes are on the crystal's structure and ground state.", "Another structure of this formula, one built by analogy with a form of LaPt₃Si, in space group P4mm, lies 40 meV per atom below the crystal."]}, "run_times": {"this_property": ["r²SCAN single point with electric field gradients, 2 runs (5 atoms): 31 s (1,944 k-points) and 53 s (4,000 k-points) on 4 vCPUs (AMD EPYC).", "r²SCAN single point (5 atoms, 864 k-points): 19 s on 4 vCPUs (AMD EPYC).", "Together these used 6.9 vCPU-minutes."]}}